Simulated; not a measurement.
{"formula": "Co(IO3)2", "space_group": "P2_1", "property": "dielectric response", "method": {"name": "r²SCAN finite displacements for the vibrations and the Born charges, by forces and Berry phases, and HSE06 perturbation theory for the electronic permittivity, at 0 K, in its magnetic order", "program": "dft", "known_error": "In our tests of this method on magnetic insulators in which HSE06 gave a value, most of them with a U, the electronic permittivity was typically 5% from the measured one (12 crystals, whose mean errors reached 10%), and the static one typically 7% (15, many measured at room temperature, whose mean errors reached 21%)."}, "notes": ["Perturbation theory here doesn't take r²SCAN with spin, so the electronic permittivity is HSE06's, on the same structure.", "The indices and the reflectance, at normal incidence, hold well below the gap and above the vibrations, and the polarisability is by Clausius and Mossotti's relation. A single permittivity is a mean over directions, and the single index and the reflectance follow from the mean electronic permittivity. The principal indices are listed lowest first, and the birefringence is their spread.", "Tensors have x along a and y in the plane of a and b, and a Born tensor is that of the atom at its site's listed position, with a row for each direction of the field. An element's sites are numbered in the structure's order.", "The listed frequencies are harmonic, at Γ and transverse, with each degenerate set given once. Stability away from Γ wasn't calculated.", "The static permittivity is for a cell that keeps its shape, so it leaves out any part from a piezoelectric strain.", "The values leave out spin–orbit coupling.", "The remaining notes are on the crystal's structure and ground state.", "r²SCAN can choose the wrong magnetic order, or give one to a crystal that really has none."], "caution": "The crystal's structure or ground state is in some doubt; see the notes after the results.", "structure": {"cell": {"a": 5.505, "b": 5.097, "c": 9.442, "beta": 90.24}, "sites": [["Co", "2a", 0.2333, 0, 0.246], ["I", "2a", 0.2613, 0.4339, 0.5677], ["I", "2a", 0.2678, 0.9118, 0.9009], ["O", "2a", 0.0164, 0.7681, 0.376], ["O", "2a", 0.088, 0.7144, 0.7772], ["O", "2a", 0.1489, 0.7866, 0.0678], ["O", "2a", 0.3384, 0.2192, 0.4198], ["O", "2a", 0.4491, 0.2245, 0.1047], ["O", "2a", 0.4663, 0.2817, 0.6964]], "relaxed_in": "r²SCAN", "starting_structure": "a calculated one from the Materials Project"}, "values": {"static_permittivity": 7.53, "electronic_permittivity": 3.82, "ionic_permittivity": 3.7, "refractive_index": 1.96, "principal_refractive_indices": [1.834, 2.005, 2.022], "birefringence": 0.188, "reflectance_below_the_gap": 0.104, "electronic_polarisability_Å3_per_formula_unit": 15.3, "static_permittivity_tensor": [[7.95, 0, -0.07], [0, 6.25, 0], [-0.07, 0, 8.38]], "electronic_permittivity_tensor": [[4.03, 0, 0.03], [0, 3.36, 0], [0.03, 0, 4.08]], "born_charges_e": [{"site": "Co", "mean": 2.54, "tensor": [[2.79, -0.02, -0.38], [0.04, 1.99, 0.23], [0.43, 0.03, 2.84]]}, {"site": "I1", "mean": 4.04, "tensor": [[4.52, 0.06, -0.04], [-0.02, 3.34, 0.51], [-0.43, 0.31, 4.26]]}, {"site": "I2", "mean": 3.73, "tensor": [[3.8, 0.15, 0.29], [-0.09, 3.16, 0.63], [0.29, 0.36, 4.23]]}, {"site": "O1", "mean": -1.76, "tensor": [[-2.54, 0.88, 0.48], [0.11, -1.35, 0.34], [0.23, 0.19, -1.38]]}, {"site": "O2", "mean": -1.76, "tensor": [[-1.54, -0.76, -0.43], [-0.16, -1.49, -0.68], [-0.57, -1.35, -2.25]]}, {"site": "O3", "mean": -1.62, "tensor": [[-1.31, -0.45, 0.61], [-0.22, -1.12, -0.47], [0.39, 0.35, -2.43]]}, {"site": "O4", "mean": -1.79, "tensor": [[-1.6, 0.65, 0.31], [0.54, -1.71, -0.68], [0.39, -1.35, -2.07]]}, {"site": "O5", "mean": -1.67, "tensor": [[-2.25, -1.27, -0.21], [-0.65, -1.48, -0.26], [-0.12, -0.08, -1.28]]}, {"site": "O6", "mean": -1.72, "tensor": [[-1.87, 0.2, -0.63], [-0.26, -1.35, 0.2], [-0.61, 0.63, -1.93]]}], "infrared_active_frequencies_cm-1": [64, 72, 88, 89, 105, 112, 118, 127, 140, 151, 152, 158, 166, 172, 174, 178, 194, 201, 204, 208, 223, 232, 234, 243, 254, 257, 271, 317, 318, 332, 344, 347, 359, 385, 387, 406, 413, 415, 436, 673, 690, 700, 703, 706, 714, 723, 737, 749, 758, 775, 790], "permittivity_that_each_adds": [0.0, 0.02, 0.02, 0.01, 0.05, 0.03, 0.01, 0.02, 0.0, 0.0, 0.01, 0.15, 0.04, 0.05, 0.04, 0.0, 0.0, 0.03, 0.01, 0.03, 0.05, 0.05, 0.09, 0.0, 0.31, 0.47, 0.02, 0.25, 0.27, 0.18, 0.09, 0.0, 0.08, 0.14, 0.05, 0.01, 0.07, 0.2, 0.01, 0.1, 0.01, 0.29, 0.01, 0.35, 0.02, 0.04, 0.03, 0.0, 0.0, 0.0, 0.0], "other_optical_frequencies_cm-1": [], "highest_polar_longitudinal_frequency_cm-1": 806}, "ground_state": {"method": "r²SCAN", "program": "dft", "energy_above_hull_meV_per_atom": 17, "magnetic_order": "ferromagnetic"}, "notes_on_the_results": {"notes": ["Of the 3.70 that the ions add to the mean permittivity, 0.47 comes from the vibration at 257 cm⁻¹ (kinetic energy 62% O and 35% Co), 0.35 from that at 706 cm⁻¹ (89% O and 11% I) and 0.31 from that at 254 cm⁻¹ (63% O and 35% Co). The lowest vibration that adds 0.1 or more is at 158 cm⁻¹ (87% O and 12% I), and adds 0.15. The polar vibrations' mean frequency, weighted by what each adds and taken over inverse squares, is 281 cm⁻¹. That leaves out those under 112 cm⁻¹, which together add only 0.10.", "The lowest optical vibration's kinetic energy is 63% I and 34% O, and the highest one's 89% O and 11% I.", "For comparison, the crystal was relaxed again and calculated wholly in PBEsol, with a U of 3.32 eV on Co. Its volume there is 3.5% smaller. Its gap on the k-mesh is then 2.43 eV. That gives a mean electronic permittivity of 4.95 and a static one of 9.62, with the lowest vibration at 69 cm⁻¹. That relaxation, and any run in PBEsol with phonons or Berry phases, count in this record's times, but not in its values.", "The remaining notes are on the crystal's structure and ground state.", "Without a U, the gap in r²SCAN of a compound with moments on an open d shell can be several times too narrow."]}, "run_times": {"this_property": ["r²SCAN finite-difference Γ-point phonons with their ground state (18 atoms, 60 k-points, spin-polarised): 11 min on 16 vCPUs (AMD EPYC).", "r²SCAN single point with Berry-phase polarisation, 55 runs (18 atoms, 108 k-points, spin-polarised): 30 to 64 s each on 16 vCPUs, summing to 43 min.", "HSE06 single point (18 atoms, 18 k-points, spin-polarised): 67 s on 16 vCPUs (AMD EPYC).", "HSE06 DFPT permittivity and Born charges with their ground state (18 atoms, 18 k-points, further k-points of its own for the field's response, spin-polarised): 3.5 min on 32 vCPUs (AMD EPYC).", "PBEsol+U single point, 4 runs (18 atoms, spin-polarised): from 14 s (24 k-points, light settings) to 33 s (36 k-points) on 4 vCPUs (AMD EPYC), summing to 85 s.", "PBEsol+U single point (18 atoms, 150 k-points, spin-polarised): 22 s on 16 vCPUs (AMD EPYC).", "PBEsol+U search for the lowest filling of the orbitals, 2 runs (18 atoms, 12 k-points, spin-polarised, light settings): 16 s to 3.0 min each on 4 vCPUs (AMD EPYC).", "PBEsol+U relaxation (18 atoms, 36 k-points, spin-polarised, 8 steps): 30 s on 16 vCPUs (AMD EPYC).", "PBEsol+U single point with band energies, 3 runs (18 atoms, 150 k-points, spin-polarised): from 23 s (bands at 9 k-points) to 36 s (bands at 93 k-points) on 16 vCPUs (AMD EPYC), summing to 90 s.", "PBEsol+U DFPT Γ-point phonons, permittivity and Born charges with their ground state (18 atoms, 60 k-points, 144-point k-mesh for the field's response in a reduced basis, spin-polarised): 29 min on 16 vCPUs (AMD EPYC).", "Together these used 25 vCPU-hours."]}}